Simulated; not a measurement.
{"formula": "Ni(NH3)2C2O4", "space_group": "C2/c", "property": "magnetic ground state among collinear orders", "method": {"name": "r²SCAN+U+rVV10 (U = 2.4 eV on Ni)", "program": "dft", "known_error": "On oxides and halides with a U in our tests, it told rightly whether a magnet has a net moment or is an antiferromagnet in 158 of 184, missed measured ordered moments by 0.3 μB on average, and gave an order to 10 of 11 that really have none. Its competing phases and elements may have used any of our builds. Put on one zero, their energies agreed within 0.13 meV per atom in nine of ten, but about one magnetic run in fifty ended in another state."}, "notes": ["The moments are spins alone, and a site's is that within a sphere whose radius is about 0.4 of its atom's shortest bond.", "In our tests on oxides of divalent Mn or Ni, the gap in r²SCAN with a U was mostly too narrow, by up to 1.8 eV."], "caution": "Some of these results are doubtful; see the notes after them.", "structure": {"cell": {"a": 13.055, "b": 6.725, "c": 8.651, "beta": 128.77}, "sites": [["Ni", "4e", 0, 0.2431, 0.25], ["C", "8f", 0.0589, 0.0587, 0.5893], ["O", "8f", 0.0932, 0.2128, 0.549], ["O", "8f", 0.1116, -0.0068, 0.7592], ["N", "8f", 0.1409, 0.441, 0.3093], ["H", "8f", 0.1126, 0.4422, 0.7151], ["H", "8f", 0.1941, 0.5013, 0.9487], ["H", "8f", 0.2084, 0.3636, 0.31]], "relaxed_in": "r²SCAN+U+rVV10 (U = 2.4 eV on Ni)", "starting_structure": "a measured one from the Crystallography Open Database"}, "values": {"magnetic_order": "antiferromagnetic", "kind_of_order_is_decided_in_this_method": true, "net_moment_μB_per_formula_unit": 0.0, "site_moments_μB": {"Ni": [1.7, -1.7]}, "list_of_orders": [{"order": "spins opposed in none of the Ni–Ni pairs at 5.10 Å and all at 5.42 Å", "energy_meV_per_magnetic_atom": -9.2}, {"order": "the ground state's order (spins opposed in all of the Ni–Ni pairs at 5.10 Å and all at 5.42 Å)", "energy_meV_per_magnetic_atom": -9.1}, {"order": "spins opposed in half of the Ni–Ni pairs at 5.10 Å and all at 5.42 Å", "energy_meV_per_magnetic_atom": -9.0}, {"order": "spins opposed in none of the Ni–Ni pairs at 5.10 Å and half at 5.42 Å", "energy_meV_per_magnetic_atom": -4.6}, {"order": "parallel spins", "energy_meV_per_magnetic_atom": 0}]}, "ground_state": {"method": "r²SCAN+U+rVV10", "program": "dft", "energy_above_hull_meV_per_atom": 37}, "notes_on_the_results": {"notes": ["By their coarse meshes of k-points, the list's energies can be several meV off.", "The lowest calculated mixture of competing phases rests on the fitted energy of Ni, with which that metal's compounds are usually off by 0.1 eV for each of its atoms, and seldom by over 0.3. Alloys and other metal-rich compounds of Ni are left out in r²SCAN+U+rVV10, and one of them might lower the mixture.", "Spins are opposed in all of the Ni–Ni pairs at 5.10 Å and in all at 5.42 Å. The spins form alternating (001) layers, 3.4 Å apart.", "This is the lowest state found from 11 collinear starts. The list's distances and energies, per Ni, are from rougher runs with fewer k-points, on the structure relaxed from parallel spins. With the two compared states relaxed and with the full k-points, this state lies 9.2 meV per Ni below parallel spins. The order that is lowest in the list has no final run to set against this one, so the pattern of the opposed spins is in doubt. The list leaves out further states, from −4.6 up."]}}